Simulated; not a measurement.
{"formula": "NbV2O7", "space_group": "Pa-3", "property": "relaxed structure and formation energy", "method": {"name": "r²SCAN+U (U = 1 eV on V)", "program": "dft", "known_error": "On oxides and halides with a U in our tests, it missed measured formation enthalpies by 0.03 eV per atom and volumes by 1% on average. Its competing phases and elements may have used any of our builds. Put on one zero, their energies agreed within 0.13 meV per atom in nine of ten, but about one magnetic run in fifty ended in another state."}, "notes": ["A learned potential took the relaxation's first steps, and DFT finished it. No distortion of lower symmetry was looked for, except any that an order of spins or orbitals brings, so the crystal may be unstable against one.", "The hull is built from a list of measured and predicted phases of these elements, in the same method. Most of those were relaxed by a learned potential and then loosely by DFT, which in a few left the potential's cell as it was.", "The energies of the metals with a U, and of O₂, F₂ and Cl₂, each have a shift that is fitted to measured formation enthalpies.", "The states at the Fermi level are averaged over about 0.1 eV.", "A label such as O1 counts that element's sites, in the structure's order.", "The formation energy is relative to bcc Nb, V's fitted energy and O₂'s fitted energy.", "Our list of phases has no other structure of this formula, so none was compared.", "The relaxed crystal is itself among the listed phases, one from the Materials Project.", "r²SCAN+U can choose the wrong magnetic order, or give one to a crystal that really has none.", "A U can give moments to a compound with one d electron that really has none, as it does the metal SrVO₃, and VO₂, whose ions really pair."], "caution": "Some of these results are doubtful; see the notes after them.", "values": {"formation_energy_eV_per_atom": -2.563, "energy_above_hull_meV_per_atom": 52, "band_gap_eV": 0.0, "states_at_fermi_level_per_eV_per_atom": 0.3, "unenhanced_sommerfeld_coefficient_mJ_per_K2_per_mol_of_atoms": 0.71, "density_g_per_cm3": 3.04, "volume_Å3_per_atom": 16.74, "magnetic_order": "ferromagnetic", "kind_of_order_is_decided_in_this_method": true, "net_moment_μB_per_formula_unit": 1.0, "dimensions_of_bonding": 3, "is_polar": false, "nearest_neighbours_Å": {"V–O": 1.72, "Nb–O": 1.98}, "neighbours": {"Nb": "6 O at 1.98 Å [NbO₆ octahedron]", "V": "4 O (3 at 1.72 and 1 at 1.76 Å) [VO₄ tetrahedron]", "O1": "2 V at 1.76 Å (180° apart)", "O2": "1 V at 1.72 Å and 1 Nb at 1.98 Å (V–O–Nb 163°)"}, "shortest_distances_of_other_pairs_Å": {"V–V": 3.52, "Nb–V": 3.65}, "lowest_mixture_of_other_formulas": [{"formula": "NbVO5", "space_group": "P2_1/c", "share_of_atoms": 0.7, "formation_energy_eV_per_atom": -2.679, "structure_is_from": "the Materials Project"}, {"formula": "VO2", "space_group": "P2_1/c", "share_of_atoms": 0.3, "formation_energy_eV_per_atom": -2.465, "structure_is_from": "our own calculations"}], "energy_above_that_mixture_meV_per_atom": 52}, "structure": {"cell": {"a": 8.749}, "sites": [["Nb", "4a", 0, 0, 0], ["V", "8c", 0.384, 0.384, 0.384], ["O", "4b", 0.5, 0.5, 0.5], ["O", "24d", 0.063, 0.6968, 0.4079]], "relaxed_in": "r²SCAN+U (U = 1 eV on V)", "before_relaxation": {"source": "a calculated one from the Alexandria database", "space_group": "Pa-3", "cell": {"a": 8.909}, "sites": [["Nb", "4a", 0, 0, 0], ["V", "8c", 0.3842, 0.3842, 0.3842], ["O", "4b", 0.5, 0.5, 0.5], ["O", "24d", 0.0627, 0.697, 0.4101]]}}, "notes_on_the_results": {"notes": ["Through its 6 O, Nb shares corners with 6 V. Through its 4 O, V shares corners with 3 Nb and 1 V (V–O–V 180°).", "The V ions lie on a symmetry axis and, by a rough count from the net moment, may have their d level partly filled, and no run started from a Jahn–Teller distortion that alternates from ion to ion. So r²SCAN+U could have missed a gap that needs such a distortion, or an order of the orbitals or charges.", "Occupations of the d shells' natural orbitals, out of 1 for each spin, with U = 1 eV on V: V, majority 0.45 × 2, 0.32 × 3 and minority 0.30 × 2, 0.29, 0.23 × 2.", "The electrons with a U may settle in several states, and this is the lowest that a search found in this cell.", "Its Fermi level lies about 0.8 eV above a gap of about 2.1 eV, with 4 electrons between them for every 40 atoms.", "The crystal comes out as a metal with its U, which suits insulators: a U favours moments, and an order of charges or orbitals that would open a gap can be missed."]}, "run_times": {"relaxation_and_ground_state": ["The learned potential PET-OMat, first guess at the structure, which DFT may not use (40 atoms): 11 s on 4 vCPUs (AMD EPYC).", "r²SCAN+U single point, 17 runs: from 12 s (40 atoms, 128 k-points) to 2.0 min (80 atoms, 32 k-points, spin-polarised, light settings) on 16 vCPUs, summing to 12 min.", "r²SCAN+U single point, 7 runs (40 atoms): from 19 s (54 k-points, light settings) to 4.9 min (3×3×3 k-mesh, spin-polarised, light settings) on 4 vCPUs, summing to 8.4 min.", "r²SCAN+U search for the lowest filling of the orbitals, 2 runs (40 atoms, 4 k-points, spin-polarised, light settings): 12 s to 3.6 min each on 4 vCPUs (AMD EPYC).", "r²SCAN+U relaxation (40 atoms, 54 k-points, spin-polarised, 6 steps): 1.7 min on 4 vCPUs (Intel Xeon 6975P-C).", "r²SCAN+U relaxation, 4 runs (40 atoms): from 18 s (54 k-points, 5 steps) to 2.3 min (54 k-points, spin-polarised, 6 steps) on 16 vCPUs (AMD EPYC), summing to 4.5 min.", "r²SCAN+U single point with band energies (40 atoms, 128 k-points, bands at 35 k-points, spin-polarised): 46 s on 16 vCPUs (Intel Xeon).", "r²SCAN+U single point with band energies (40 atoms, 128 k-points, bands at 9 k-points, spin-polarised): 68 s on 4 vCPUs (AMD EPYC 9R45).", "Together these used 5.5 vCPU-hours."]}}